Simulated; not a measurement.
{"property": "how strain changes a hop's barrier", "host": "rock-salt TaC", "formula": "TaC", "defect": "N on a site of C paired with a vacancy of C", "symbol": "N_C–v_C", "method": "Plane-wave PAW DFT, in a supercell of 128 sites with 4×4×4 k-points, Methfessel–Paxton smearing of 0.2 eV and the defect's own symmetry, at 0 K and without vibrations, dispersion or spin–orbit coupling. The starts are the lowest form and the highest saddle of the lowest path for long-range travel that a search with elastic bands had found in r²SCAN, without strain and with an older build. That path keeps the vacancy within 4.5 Å of the guest. PBEsol relaxed the atoms to 0.005 eV/Å without strain, and to 0.01 at each strain of the series. The saddle, to twice those forces, came from a minimum-mode search on 2×2×2 k-points that tested its curvature and order once but not its ends, and was mostly followed by relaxations across that mode and our own Newton steps along it. r²SCAN and RPBE each moved the atoms again, without strain. Each method has its own lattice and elastic constants, and its cutoff's middle is 510 eV in PBEsol, 570 eV in r²SCAN and 510 eV in RPBE. Each relaxed cell was searched for lower electronic states of that symmetry. A strained one starts from the unstrained structure and magnetic order, so another form may come lower under strain. Dipoles come from the stress less the perfect supercell's, averaged over the defect's own symmetry.", "known_error": "This kind missed its check against measurements. The main methods missed five measured migration volumes, all small and four of them in metals, by 93% of their mean size on average, and one in its sign. PBEsol came within 15% on average of ten activation volumes of diffusion in Cu, Ag, Au and Al, but those are mostly the vacancy's formation. Five interstitials' anisotropies at rest in bcc metals came within 4% on average, though four were measured only as one range. No compound or saddle's anisotropy was checked. The k-mesh suits the barrier and the migration volume, in which its error mostly cancels, but is coarse for each state's own relaxation volume and dipole. ", "definitions": "Strain and stress are positive in tension. The conventional cell's a lies along x and its b in the plane of x and y, and tensors are listed as xx, yy, zz, yz, xz and xy. The elastic dipole is minus the formation energy's slope in the strain, with the atoms' chemical potentials fixed. The relaxation volume is that energy's slope in the pressure, where 1 Å³ is 6.24 meV/GPa. It's the crystal's change of volume at a fixed number of sites. An atom's listed neighbours are only its nearest, and may leave out bonds that are over about a tenth longer. So these volumes and the series leave out the new site that a vacancy's atom may take elsewhere, which its formation volume and enthalpy would include. The barrier is the saddle's energy over the lowest form's, which needn't lie beside it, and leaves out the defect's formation. The migration dipole is the saddle's less the mean over the lowest form's orientations, and a positive migration volume means that pressure raises the barrier. Under biaxial strain the crystal is a film on the named plane with a free face, and under uniaxial stress a bar along the named direction with free sides, both by linear elasticity. Slopes are for the printed orientation under each equivalent plane or direction. The series takes at each sign the one that lowers the energy most, as if the defect could turn, and does so for the form and the saddle separately, so it gives the easiest copy of this hop, which needn't be enough for long-range travel. The barrier's slopes hold only while a strain splits the lowest form's orientations by less than kT.", "notes": ["Another form lay within 0.15 eV of the lowest, and could fall below it under strain."], "host_crystal": {"space_group": "Fm-3m", "a_b_c_Å": {"PBEsol": [4.439, 4.439, 4.439], "r²SCAN": [4.462, 4.462, 4.462], "RPBE": [4.495, 4.495, 4.495]}, "volume_per_atom_Å3": {"PBEsol": 10.93, "r²SCAN": 11.1, "RPBE": 11.35}, "bulk_modulus_GPa": {"PBEsol": 342, "r²SCAN": 336, "RPBE": 310}, "elastic_constants_in_PBEsol_GPa": {"C11": 774, "C12": 125, "C44": 185}}, "lowest_form": {"structure_in_PBEsol": {"point_group_within_0.04_Å": "mm2", "in_words": "One N has 6 Ta at 2.23 to 2.26 Å, and lies on a site of C, which in the perfect crystal has 6 neighbours at a mean 2.22 Å. A site of C, which in the perfect crystal has 6 neighbours at a mean 2.22 Å, is empty, with 6 Ta at 2.27 to 2.28 Å from its middle.", "nearest_atoms_Å": ["N -1.11 -1.11 0.00", "Ta -1.17 1.13 0.00", "Ta 1.13 -1.17 0.00", "Ta -1.11 -3.35 0.00", "Ta -3.35 -1.11 0.00", "Ta -1.10 -1.10 -2.26", "Ta -1.10 -1.10 2.26", "Ta 1.11 1.11 -2.28", "Ta 1.11 1.11 2.28", "Ta 1.11 3.39 0.00", "Ta 3.39 1.11 0.00"]}, "Bader_charges_and_volumes_in_PBEsol": "N -1.75 e and 10.6 Å³; the perfect host's C -1.86 e and 10.9 Å³; the perfect host's Ta +1.86 e and 10.9 Å³", "elastic_dipole_eV": {"PBEsol": [-5.3, -5.3, -5.3, 0.0, 0.0, 0.2], "r²SCAN": [-5.4, -5.4, -5.3, 0.0, 0.0, 0.4], "RPBE": [-4.2, -4.2, -4.2, 0.0, 0.0, 0.2]}, "relaxation_volume_Å3": {"PBEsol": -2.5, "r²SCAN": -2.6, "RPBE": -2.2}}, "saddle": {"structure_in_PBEsol": {"point_group_within_0.04_Å": "1", "in_words": "One N has 5 Ta at 2.15 to 2.39 Å, and lies 0.21 Å from a site of C, which in the perfect crystal has 6 neighbours at a mean 2.22 Å. One C lies between the sites, with 3 Ta at 1.96 to 2.07 Å. A site of C, which in the perfect crystal has 6 neighbours at a mean 2.22 Å, is empty, with 6 Ta at 2.13 to 2.40 Å from its middle. A site of C, which in the perfect crystal has 6 neighbours at a mean 2.22 Å, is empty, with 6 Ta at 2.23 to 2.40 Å from its middle.", "nearest_atoms_Å": ["N -1.61 -0.86 -0.98", "C 0.12 0.15 0.48", "Ta 0.82 1.64 1.53", "Ta 0.81 -0.90 -1.02", "Ta -1.49 -0.77 1.41", "Ta -1.39 1.40 -0.79", "Ta -1.48 -3.00 -0.86", "Ta -3.75 -0.76 -0.86", "Ta -1.47 -0.75 -3.13", "Ta 3.00 -0.74 1.35", "Ta 0.75 1.46 -3.14", "Ta 0.75 3.75 -0.86", "Ta 0.74 -3.04 1.36", "Ta 3.04 1.47 -0.86", "Ta 0.75 -0.76 3.66"]}, "Bader_charges_and_volumes_in_PBEsol": "N -1.66 e and 10.2 Å³; C -1.49 e and 10.9 Å³", "elastic_dipole_eV": {"PBEsol": [0.6, 9.6, 12.0, 7.5, -1.2, 3.0], "r²SCAN": [1.7, 9.0, 12.2, 7.5, -1.2, 2.6], "RPBE": [2.8, 9.7, 12.6, 7.1, -1.1, 2.6]}, "relaxation_volume_Å3": {"PBEsol": 3.5, "r²SCAN": 3.6, "RPBE": 4.3}}, "hop": {"largest_moves_between_its_ends": "C by (-0.8, 1.1, -1.1) Å", "barrier_eV": {"PBEsol": 3.77, "r²SCAN": 3.68, "RPBE": 3.46}, "migration_dipole_eV": {"PBEsol": [5.9, 14.9, 17.3, 7.5, -1.2, 3.0], "r²SCAN": [7.1, 14.4, 17.5, 7.5, -1.2, 2.6], "RPBE": [7.0, 13.9, 16.8, 7.1, -1.1, 2.6]}, "migration_volume_Å3": {"PBEsol": 5.9, "r²SCAN": 6.2, "RPBE": 6.5}, "slopes_of_the_barrier": {"meV_per_%_of_biaxial_strain": {"(0 0 1)": {"PBEsol": -151, "r²SCAN": -152, "RPBE": -149}, "(0 1 0)": {"PBEsol": -183, "r²SCAN": -195, "RPBE": -189}, "(1 0 0)": {"PBEsol": -303, "r²SCAN": -294, "RPBE": -282}}, "meV_per_%_of_strain_under_uniaxial_stress": {"[1 0 0]": {"PBEsol": -14, "r²SCAN": -23, "RPBE": -24}, "[0 1 0]": {"PBEsol": -116, "r²SCAN": -106, "RPBE": -103}, "[0 0 1]": {"PBEsol": -144, "r²SCAN": -143, "RPBE": -137}}}, "classical_rates_with_an_assumed_prefactor_of_1e13_per_s": {"at_400_°C": {"log10_of_hops_per_s": {"PBEsol": -15.2, "r²SCAN": -14.5, "RPBE": -12.9}, "factor_at_1_GPa_of_pressure": {"PBEsol": 0.53, "r²SCAN": 0.51, "RPBE": 0.5}, "range_of_the_methods_in_decades": 2.3}}}, "agreement_of_the_methods": "Each of the defect's volumes and slopes has 3 methods. Of the 9 that aren't close to zero, they agree on every sign, and their range is a median 8% of the largest size.", "series_in_PBEsol": {"hydrostatic_pressure": {"volume_change_%": [-1.5, 0.0, 1.5], "pressure_GPa": [5.29, 0.0, -4.95], "lowest_form": {"mean_distance_from_N_to_its_6_nearest_Ta_Å": [2.231, 2.245, 2.26], "mean_distance_from_an_empty_site_of_C_to_its_neighbours_Å": [2.257, 2.278, 2.3]}, "saddle": {"mean_distance_from_N_to_its_5_nearest_Ta_Å": [2.214, 2.226, 2.238], "mean_distance_from_an_empty_site_of_C_to_its_neighbours_less_any_that_has_left_its_site_Å": [2.286, 2.303, 2.32]}, "barrier_eV": [3.96, 3.769, 3.58]}, "biaxial_strain_on_(0 0 1)_unless_another_is_named": {"strain_%": [-2.0, -1.0, 0.0, 1.0, 2.0], "stress_GPa": [-19.4, -9.12, 0.0, 8.07, 15.19], "volume_change_per_unit_strain": 1.68, "lowest_form": {"plane": ["(0 1 0)", "(0 1 0)", null, "(0 0 1)", "(0 0 1)"], "mean_distance_from_N_to_its_6_nearest_Ta_Å": [2.217, 2.23, 2.245, 2.262, 2.282], "mean_distance_from_an_empty_site_of_C_to_its_neighbours_Å": [2.233, 2.255, 2.278, 2.304, 2.332]}, "saddle": {"plane": ["(0 0 1)", "(0 0 1)", null, "(1 0 0)", "(1 0 0)"], "mean_distance_from_N_to_its_5_nearest_Ta_Å": [2.218, 2.222, 2.226, 2.252, 2.28], "mean_distance_from_an_empty_site_of_C_to_its_neighbours_less_any_that_has_left_its_site_Å": [2.268, 2.285, 2.303, 2.324, 2.344]}, "barrier_eV": [3.941, 3.887, 3.769, 3.435, 3.058]}, "uniaxial_stress_along_[1 0 0]_unless_another_is_named": {"strain_%": [-1.0, 0.0, 1.0], "stress_GPa": [-7.79, 0.0, 7.01], "volume_change_per_unit_strain": 0.72, "lowest_form": {"direction": ["[0 0 1]", null, "[1 0 0]"], "mean_distance_from_N_to_its_6_nearest_Ta_Å": [2.239, 2.245, 2.253], "mean_distance_from_an_empty_site_of_C_to_its_neighbours_Å": [2.268, 2.278, 2.289]}, "saddle": {"direction": ["[1 0 0]", null, "[0 0 1]"], "mean_distance_from_N_to_its_5_nearest_Ta_Å": [2.23, 2.226, 2.241], "mean_distance_from_an_empty_site_of_C_to_its_neighbours_less_any_that_has_left_its_site_Å": [2.296, 2.303, 2.311]}, "barrier_eV": [3.743, 3.769, 3.605]}}, "run_times": ["PBEsol relaxation and search for lower states of the perfect supercell, in the DFT code (128 atoms): 199 s on 32 vCPUs (Intel Xeon).", "PBEsol relaxation and search for lower states, in the DFT code (127 atoms): 1,157 s on 32 vCPUs (AMD EPYC).", "PBEsol relaxations and searches for lower states under strain of the perfect supercell, in the DFT code, 6 runs (128 atoms): 380 to 2,960 s each on 32 vCPUs (AMD EPYC, AMD EPYC 9755, Intel Xeon).", "PBEsol relaxations and searches for lower states under strain, in the DFT code, 3 runs (127 atoms): 1,659 to 3,061 s each on 32 vCPUs (AMD EPYC).", "PBEsol relaxations and searches for lower states under strain, in the DFT code, in which at least one calculation stopped for want of memory, 2 runs (127 atoms): 698 to 2,489 s each on 32 vCPUs (AMD EPYC).", "PBEsol saddle search, in the DFT code (127 atoms): 2,829 s on 32 vCPUs (Intel Xeon).", "PBEsol saddle search and search for lower states, in the DFT code, in which at least one calculation stopped for want of memory (127 atoms): 822 s on 32 vCPUs (AMD EPYC).", "PBEsol saddle search and search for lower states, in the DFT code (127 atoms): 1,599 s on 32 vCPUs (AMD EPYC).", "PBEsol saddle searches and searches for lower states under strain, in the DFT code, in which at least one calculation stopped for want of memory, 3 runs (127 atoms): 820 to 1,708 s each on 32 vCPUs (AMD EPYC, Intel Xeon).", "PBEsol saddle searches and searches for lower states under strain, in the DFT code, 3 runs (127 atoms): 2,588 to 6,898 s each on 32 vCPUs (AMD EPYC).", "r²SCAN relaxation and search for lower states of the perfect supercell, in the DFT code (128 atoms): 325 s on 32 vCPUs (Intel Xeon).", "r²SCAN relaxation and search for lower states, in the DFT code (127 atoms): 1,809 s on 32 vCPUs (AMD EPYC).", "r²SCAN saddle search and search for lower states, in the DFT code, in which at least one calculation stopped for want of memory (127 atoms): 1,668 s on 32 vCPUs (AMD EPYC).", "r²SCAN saddle search and search for lower states, in the DFT code (127 atoms): 2,966 s on 32 vCPUs (AMD EPYC).", "RPBE relaxation and search for lower states of the perfect supercell, in the DFT code (128 atoms): 131 s on 32 vCPUs (AMD EPYC).", "RPBE relaxation and search for lower states, in the DFT code (127 atoms): 1,061 s on 32 vCPUs (AMD EPYC 9755).", "RPBE saddle search and search for lower states, in the DFT code, in which at least one calculation stopped for want of memory (127 atoms): 1,428 s on 32 vCPUs (Intel Xeon).", "RPBE saddle search and search for lower states, in the DFT code (127 atoms): 1,586 s on 32 vCPUs (AMD EPYC)."]}